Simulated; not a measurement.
{"formula": "LaPtAl4", "space_group": "Cmcm", "property": "electric field gradients and quadrupole couplings", "method": {"name": "r²SCAN", "program": "dft", "known_error": "These runs use's own PAW data, which differ from the ground state's."}, "notes": ["The gradients are for atoms at rest. Vzz is the tensor's principal value of largest size. A coupling is the size of eQVzz/h, for the isotope's tabulated quadrupole moment Q (Stone, IAEA, INDC(NDS)-0833, 2021). A site's number counts its element's sites in the structure's order.", "Spin–orbit coupling is left out, which can move the gradients at and beside Pt. In our tests it moved some heavy elements' by next to nothing, and Bi's in Bi₂Se₃ by over half.", "We haven't compared a gradient at Pt with measurement, so the known error doesn't cover it."], "caution": "Some of these results are doubtful; see the notes after them.", "structure": {"cell": {"a": 4.277, "b": 16.166, "c": 6.79}, "sites": [["La", "4c", 0, 0.3854, 0.25], ["Pt", "4c", 0, 0.7223, 0.25], ["Al", "4a", 0, 0, 0], ["Al", "4c", 0, 0.5728, 0.25], ["Al", "8f", 0, 0.1886, 0.0533]], "relaxed_in": "r²SCAN", "starting_structure": "a calculated one from the Alexandria database"}, "values": {"sites": {"La": {"Vzz_1e21_V_per_m2": 8.94, "asymmetry": 0.4, "isotope": "139La", "quadrupole_coupling_size_MHz": 44.5, "highest_NQR_line_MHz": 9.39}, "Pt": {"Vzz_1e21_V_per_m2": -5.39, "asymmetry": 0.99}, "Al1": {"Vzz_1e21_V_per_m2": 1.56, "asymmetry": 0.87, "isotope": "27Al", "quadrupole_coupling_size_MHz": 5.54, "highest_NQR_line_MHz": 1.5}, "Al2": {"Vzz_1e21_V_per_m2": -4.2, "asymmetry": 0.19, "isotope": "27Al", "quadrupole_coupling_size_MHz": 14.9, "highest_NQR_line_MHz": 4.44}, "Al3": {"Vzz_1e21_V_per_m2": 2.38, "asymmetry": 0.6, "isotope": "27Al", "quadrupole_coupling_size_MHz": 8.44, "highest_NQR_line_MHz": 2.39}}}, "ground_state": {"method": "r²SCAN", "program": "dft", "energy_above_hull_meV_per_atom": 33, "magnetic_order": "none"}, "notes_on_the_results": {"notes": ["By Löwdin's projections in the DFT code, Pt's d orbitals hold 9.00 electrons, and dxy + dx²−y² − (dxz + dyz)/2 − dz² is −0.01, with z along the axis of Vzz. These counts move charge from anions to cations, so they compare only between sites with like neighbours, and to about 0.03 electron. A positive imbalance makes Vzz more positive, but uneven p orbitals, which aren't counted, often outweigh it.", "The gradient at Pt is what is left of large parts that cancel.", "At La, Al1, Al2 and Al3, a coarser mesh of k-points may change the gradient by up to a quarter, or by 0.04 × 10²¹ V/m² where it is small.", "Where the asymmetry is near 1, Vzz's sign and axis say little."]}, "run_times": {"this_property": ["r²SCAN single point with electric field gradients (12 atoms, 800 k-points): 62 s on 4 vCPUs (Intel Xeon).", "r²SCAN single point with electric field gradients on a coarser k-mesh as a check (12 atoms, 360 k-points): 29 s on 4 vCPUs (Intel Xeon).", "r²SCAN single point (12 atoms, 360 k-points): 34 s on 4 vCPUs (AMD EPYC).", "Together these used 8.3 vCPU-minutes."]}}